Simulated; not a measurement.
{"formula": "CuZn3InS5", "space_group": "P1", "property": "point defect", "of": {"defect": "Cu on Zn's site", "site": ["Zn", "1a", 0.9903, 0.4022, 0.7944]}, "method": {"name": "HSE06 supercell at one k-point, with the atoms held where r²SCAN left them after a search in PBEsol, and corrected for its size", "program": "VASP 6.6.1, with our DFT code for the band gap and the permittivities, and pydefect 0.10.1 for the correction", "known_error": "This sort of defect wasn't checked systematically, but donors' levels deeper than 0.1 eV were 0.3 eV from measured ones on average, and anion vacancies' 0.5 eV; it binds localised holes less deeply than our study in r²SCAN, by up to 2 eV in the widest gaps."}, "notes": ["Where Cu has a partly filled d or f shell, its levels are less sure, since its structures and spins come from semilocal functionals, and a hybrid too can misplace such a shell.", "Only the nearest neighbours are listed, so longer bonds may be left out.", "The remaining notes are on the crystal's structure and ground state.", "r²SCAN puts Cu's and Ag's filled d levels too high, so such a compound's gap is typically 0.6 to 1.1 eV too narrow, and can close."], "values": {"host_band_gap_eV": 2.18, "stable_charges": [0, -1], "further_charges_may_be_stable": true, "transition_levels": [{"charges": "0/-1", "above_valence_band_eV": 0.45, "below_conduction_band_eV": 1.73}]}, "structure": {"cell": {"a": 6.321, "b": 6.658, "c": 10.172, "alpha": 109.11, "beta": 90.02, "gamma": 89.97}, "sites": [["Cu", "1a", 0, 0, 0], ["Cu", "1a", 0.4993, 0.8712, 0.3973], ["Zn", "1a", 0.0033, 0.2028, 0.4015], ["Zn", "1a", 0.4972, 0.265, 0.2067], ["Zn", "1a", 0.496, 0.4629, 0.5892], ["Zn", "1a", 0.4987, 0.6697, 0.0017], ["Zn", "1a", 0.9903, 0.4022, 0.7944], ["Zn", "1a", 0.9972, 0.7995, 0.598], ["In", "1a", 0.499, 0.0616, 0.7994], ["In", "1a", 0.9978, 0.5984, 0.1997], ["S", "1a", 0.3627, 0.9988, 0.0099], ["S", "1a", 0.3657, 0.4143, 0.7971], ["S", "1a", 0.3674, 0.7907, 0.5868], ["S", "1a", 0.3694, 0.1957, 0.3999], ["S", "1a", 0.3907, 0.6001, 0.2006], ["S", "1a", 0.8624, 0.88, 0.4077], ["S", "1a", 0.8675, 0.2478, 0.1984], ["S", "1a", 0.8677, 0.6714, 0.9895], ["S", "1a", 0.8672, 0.4698, 0.5974], ["S", "1a", 0.8913, 0.0678, 0.8014]], "relaxed_in": "r²SCAN", "starting_structure": "a calculated one from the Materials Project"}, "ground_state": {"method": "r²SCAN", "program": "our DFT code", "energy_above_hull_meV_per_atom": 11, "magnetic_order": "none"}, "notes_on_the_results": {"notes": ["Charges from +1 to −3 were calculated, in a supercell of 80 atoms whose images lie 12.0 Å apart. There, at one mean-value k-point, away from Γ, VASP relaxed 19 defect structures with PBEsol, and then, with r²SCAN, the best at each charge that the defect held. A relaxation stops, often at its first step in the second functional, once it is predicted to gain under 4 meV more in the first or 8 meV in the second, and that gain is counted. One that runs out of steps may have up to 50 meV left. The size correction (after Kumagai and Oba) uses a static permittivity of 8.9 to 9.6 by axis. Of three sites it is on the one that is lowest at a charge of −1, by 0.11 and 0.20 eV in PBEsol. Its other charges were started only there, and on another site its levels may differ. Of the six sites that Zn has, only three were calculated.", "VASP then ran HSE06 on three of the defect's structures and on the perfect cell, with the atoms held. Those are the states that were stable in r²SCAN or might become so, with any other spin that lay lowest in PBEsol but that neither of the two could hold, and the hybrid hasn't tested any other charge. The valence-band top is the perfect cell's highest level, moved by r²SCAN's step from its k-point to the true top, and the gap of 2.2 eV is HSE06's by our DFT code.", "As the Fermi level rises through the gap, the defect's charge goes from 0 to −1. (0/−1) lies 0.45 eV above the valence-band top and 1.73 eV below the conduction-band bottom. No positive state was found to be stable in the gap (but no starting structure put a second hole into the first one's distortion).", "Counting from the valence-band top, the study from r²SCAN's energies, in the same gap, has (0/−1) at 0.59 eV. That study's energy at a charge of 0 isn't plain r²SCAN's, whose self-interaction tends to spread a carrier. The trapped hole's energy is taken from its orbital, as calculated in the same structure without that carrier.", "At a charge of −1, it has 4 S at 2.31 Å, where Zn had 4 S at 2.33 to 2.37 Å. At a charge of 0, with one unpaired electron and 53% of the atoms' spin on two Cu, it has 4 S at 2.29 to 2.37 Å, where Zn had 4 S at 2.33 to 2.37 Å.", "With self-interaction taken out, the study in r²SCAN traps a hole 0.59 eV from the valence-band top, at a charge of 0. Methods can differ by half an eV or more on such a carrier, even on one structure."]}, "run_times": {"this_property": ["Our DFT code, r²SCAN single point (20 atoms, 24 k-points): 15 s on 4 vCPUs (AMD EPYC 9R45).", "Our DFT code, HSE06 single point (20 atoms, 36 k-points): 3.3 min on 32 vCPUs (AMD EPYC).", "Our DFT code, r²SCAN single point with band energies (20 atoms, 75 k-points, bands at 4 k-points): 21 s on 16 vCPUs (AMD EPYC).", "Our DFT code, r²SCAN DFPT Γ-point phonons, permittivity and Born charges with their ground state (20 atoms, 60 k-points, further k-points of its own for the field's response): 7.4 min on 16 vCPUs (AMD EPYC).", "pydefect, finite-size charge corrections, 29 runs: 1 to 3 s each on 4 vCPUs, summing to 59 s.", "Its runs, timed or not, include those on the perfect crystal, and the semilocal search for the defect's structures."]}}